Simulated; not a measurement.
{"formula": "La4CrGa12", "space_group": "Im-3m", "property": "electric field gradients and quadrupole couplings", "method": {"name": "r²SCAN", "program": "dft", "known_error": "In our tests on 74 crystals, none a known magnet or with a U, 83 quadrupole couplings lay typically 10% from the measured ones, but small ones can be far off, and in four salts with nearly degenerate d orbitals Fe's Mössbauer splittings were mostly 1.6 to 3 times too large."}, "notes": ["The gradients are those of the magnetic state, whose order, uneven filling of the orbitals or slight distortion can give a site a gradient or an asymmetry that the structure's symmetry forbids. An NQR line leaves out the hyperfine field of that order, which would split it.", "The remaining notes are on the crystal's structure and ground state.", "r²SCAN puts the magnetic metals Cr, Fe and Co too low in energy beside many of their compounds, so one that has been made can seem unstable, most of all where that element is among its competing phases.", "r²SCAN can give a metal moments that are too large, or that the real one lacks, and can choose the wrong order."], "caution": "Some of these results are doubtful; see the notes after them.", "values": {"sites": null}, "structure": {"cell": {"a": 8.953}, "sites": [["La", "8c", 0.25, 0.25, 0.25], ["Cr", "2a", 0, 0, 0], ["Ga", "12d", 0.25, 0, 0.5], ["Ga", "12e", 0.3096, 0, 0]], "relaxed_in": "r²SCAN", "starting_structure": "a guess, made by putting other elements into another crystal's structure, and relaxing or resizing it with learned potentials"}, "ground_state": {"method": "r²SCAN", "program": "dft", "energy_above_hull_meV_per_atom": 101, "magnetic_order": "antiferromagnetic"}, "notes_on_the_results": {"notes": ["The gradients are for atoms at rest. Vzz is the tensor's principal value of largest size, in 10²¹ V/m², and η its asymmetry. C_Q is the size of eQVzz/h, for ⁶⁹Ga, which has spin 3/2 and Q = +171 mb (Stone, IAEA, INDC(NDS)-0833, 2021). A site's number counts its element's sites in the structure's order. None is given as a value, since a gradient at Ga didn't settle.", "At Ga1, Vzz = +5.11 along ⟨100⟩ and η = 0, so ⁶⁹Ga has C_Q = 21.1 MHz and its NQR line at 10.6 MHz.", "The gradient at Ga2 didn't settle, since its Vzz of about +1.63 changes by 0.51 on a coarser mesh of k-points.", "By Löwdin's projections, Ga1's p orbital along the axis of Vzz holds 0.58 electrons, and the two across it 0.70 each on average. These counts move charge from anions to cations, so they compare only between sites with like neighbours, and to about 0.03 electron. In our tests an imbalance of under 0.2 electron followed the gradient poorly.", "Vzz at other sites: La +4.68, Cr 0 by symmetry.", "At another element's site that isn't called unsure, a coarser mesh of k-points may change the gradient by up to a quarter, or by 0.04 × 10²¹ V/m² where it is small."]}, "run_times": {"this_property": ["r²SCAN single point with electric field gradients, 2 runs (34 atoms, spin-polarised): 21 s (5×5×5 k-mesh) and 46 s (128 k-points) on 16 vCPUs.", "r²SCAN single point (34 atoms, 128 k-points, spin-polarised): 54 s on 16 vCPUs (Intel Xeon).", "Together these used 32 vCPU-minutes."]}}